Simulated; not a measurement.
{"formula": "Zn3(AsO4)2·4H2O", "space_group": "P-1", "property": "relaxed structure and formation energy", "method": {"name": "r²SCAN", "program": "dft", "known_error": "On oxides and halides in our tests, it missed measured formation enthalpies by 0.07 eV per atom and volumes by 1% on average. Its competing phases and elements may have used one too. Put on one zero, their energies agreed within 0.13 meV per atom in nine of ten, but about one magnetic run in fifty ended in another state."}, "notes": ["A learned potential took the relaxation's first steps, and DFT finished it. No distortion of lower symmetry was looked for, except any that an order of spins or orbitals brings, so the crystal may be unstable against one.", "The hull is built from a list of measured and predicted phases of these elements, in the same method. Most of those were relaxed by a learned potential and then loosely by DFT, which in a few left the potential's cell as it was.", "The formation energy leaves out zero-point energy, which matters with so much hydrogen.", "A label such as Zn1 counts that element's sites, in the structure's order.", "Our list of phases has no other structure of this formula, so none was compared.", "The gap in r²SCAN is typically 20 to 30% too narrow, by our tests."], "structure": {"cell": {"a": 5.412, "b": 5.945, "c": 7.604, "alpha": 92.82, "beta": 94.98, "gamma": 90.96}, "sites": [["Zn", "1a", 0, 0, 0], ["Zn", "2i", 0.3133, 0.2407, 0.3979], ["H", "2i", 0.2462, 0.3949, 0.0312], ["H", "2i", 0.2481, 0.7692, 0.7734], ["H", "2i", 0.264, 0.3005, 0.8342], ["H", "2i", 0.3972, 0.7716, 0.9605], ["As", "2i", 0.164, 0.7391, 0.3696], ["O", "2i", 0.1395, 0.3052, 0.6065], ["O", "2i", 0.1894, 0.9732, 0.2486], ["O", "2i", 0.2291, 0.7617, 0.901], ["O", "2i", 0.2778, 0.5147, 0.2622], ["O", "2i", 0.2747, 0.2587, 0.9583], ["O", "2i", 0.33, 0.8031, 0.5645]], "relaxed_in": "r²SCAN", "before_relaxation": {"source": "a calculated one from the Materials Project", "space_group": "P-1", "cell": {"a": 5.497, "b": 6.076, "c": 7.715, "alpha": 91.9, "beta": 95.76, "gamma": 91.11}, "sites": [["Zn", "1a", 0, 0, 0], ["Zn", "2i", 0.3089, 0.2411, 0.3964], ["H", "2i", 0.2504, 0.4075, 0.0277], ["H", "2i", 0.2509, 0.7866, 0.7716], ["H", "2i", 0.271, 0.3105, 0.8341], ["H", "2i", 0.4018, 0.7741, 0.9593], ["As", "2i", 0.1633, 0.74, 0.3712], ["O", "2i", 0.1421, 0.303, 0.6068], ["O", "2i", 0.189, 0.9748, 0.2482], ["O", "2i", 0.2327, 0.776, 0.8991], ["O", "2i", 0.2743, 0.5188, 0.2625], ["O", "2i", 0.2839, 0.2721, 0.9592], ["O", "2i", 0.3322, 0.8037, 0.5672]]}}, "values": {"formation_energy_eV_per_atom": -1.309, "energy_above_hull_meV_per_atom": 0, "cohesive_energy_eV_per_atom": 3.83, "band_gap_eV": 3.82, "gap_is_direct": false, "least_direct_gap_eV": 3.84, "density_g_per_cm3": 3.73, "volume_Å3_per_atom": 9.73, "magnetic_order": "none", "dimensions_of_bonding": 3, "is_polar": false, "nearest_neighbours_Å": {"H–O": 0.98, "As–O": 1.68, "Zn–O": 1.94}, "neighbours": {"Zn1": "6 O (2 at 2.06, 2 at 2.09 and 2 at 2.17 Å) [ZnO₆ octahedron, angles 86 to 94°]", "Zn2": "4 O at 1.94 to 1.98 Å [ZnO₄ tetrahedron, angles 104 to 117°]", "H1, H3 and H4": "1 O at 0.98 Å, facing 1 O at 1.80 to 1.86 Å (O–H···O 143 to 168°)", "H2": "1 O at 0.99 Å, facing 1 O at 1.71 Å (O–H···O 170°)", "As": "4 O (1 at 1.68, 2 at 1.69 and 1 at 1.72 Å) [AsO₄ tetrahedron, angles 105 to 112°]", "O1, O4 and O6": "1 As at 1.68 to 1.69 Å and 1 Zn at 1.94 to 1.97 Å (As–O–Zn 116 to 128°)", "O2": "1 As at 1.72 Å and 2 Zn at 1.98 and 2.09 Å", "O3 and O5": "2 H at 0.98 to 0.99 Å (106 to 108° apart) and 1 Zn at 2.06 to 2.17 Å"}, "shortest_distances_of_other_pairs_Å": {"Zn–Zn": 3.56}, "lowest_mixture_of_other_formulas": [{"formula": "Zn3(AsO4)2·8H2O", "space_group": "C2/m", "share_of_atoms": 0.493, "formation_energy_eV_per_atom": -1.225, "structure_is_from": "the Materials Project"}, {"formula": "ZnHAsO4·H2O", "space_group": "P2_1", "share_of_atoms": 0.267, "formation_energy_eV_per_atom": -1.298, "structure_is_by_analogy": true}, {"formula": "Zn2(AsO4)(OH)", "space_group": "Pnnm", "share_of_atoms": 0.24, "formation_energy_eV_per_atom": -1.489, "structure_is_from": "the Materials Project"}], "energy_above_that_mixture_meV_per_atom": -1}, "notes_on_the_results": {"notes": ["Through its 6 O, Zn1 shares corners with 2 Zn (Zn–O–Zn 122°) and 2 As. Through its 4 O, Zn2 shares corners with 1 Zn (Zn–O–Zn 122°) and 4 As. Through its 4 O, As shares corners with 5 Zn.", "The formation energy is relative to hcp Zn, H₂ molecules, black As (not its usual form) and O₂ molecules.", "The relaxed crystal is itself among the listed phases, one from the Materials Project, and the Materials Project or the COD lists a sample in its space group.", "No moments survive from a start with parallel spins.", "The band gap is indirect, from a point near k = (0.28, 0.17, −0.06) to Γ. The least direct gap lies at Γ. Here k is in the reciprocal axes of the conventional cell."]}, "run_times": {"relaxation_and_ground_state": ["The learned potential PET-MAD, first guess at the structure, which DFT may not use (25 atoms): 19 s on 4 vCPUs (Intel Xeon).", "r²SCAN single point, 2 runs (25 atoms): 9 s (40 k-points, spin-polarised) and 11 s (160 k-points) on 16 vCPUs (AMD EPYC).", "r²SCAN relaxation (25 atoms, 40 k-points, 6 steps): 12 s on 16 vCPUs (AMD EPYC).", "r²SCAN single point with band energies, 3 runs (25 atoms, 40 k-points): from 6 s (bands at 22 k-points) to 12 s (bands at 144 k-points) on 16 vCPUs (AMD EPYC), summing to 26 s.", "Together these used 17 vCPU-minutes."]}}